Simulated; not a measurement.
{"formula": "Sr4Cu3In", "space_group": "Pmm2", "property": "Bader charges", "method": {"name": "r²SCAN, with Bader's analysis of the density", "program": "our DFT code", "known_error": "In our tests on over 100 crystals, our DFT code's and VASP's mean charges of an element differed by 0.01 e in the median, and by about 0.3 e at most, in perchlorates, where our DFT code's match a calculation with all the electrons."}, "notes": ["Sites are numbered by element in the order of the structure's list, and are given only where an element's atoms differ by 0.05 e or more.", "A Bader charge is not an oxidation state: in a salt it's usually smaller, and in an alloy it also counts how the atoms share the space.", "Our own script averages the atoms' charges, and gives any maximum of the density on a bond between two like atoms of a non-metal or metalloid to those atoms.", "Electrons between the atoms, as in an electride, count as an atom's unless the density has a maximum there."], "structure": {"cell": {"a": 4.556, "b": 4.529, "c": 11.784}, "sites": [["Sr", "1a", 0, 0, 0], ["Sr", "1b", 0, 0.5, 0.3011], ["Sr", "1c", 0.5, 0, 0.5108], ["Sr", "1d", 0.5, 0.5, 0.7792], ["Cu", "1a", 0, 0, 0.6914], ["Cu", "1b", 0, 0.5, 0.5983], ["Cu", "1c", 0.5, 0, 0.2115], ["In", "1d", 0.5, 0.5, 0.0894]], "relaxed_in": "r²SCAN", "starting_structure": "a calculated one from the Alexandria database"}, "values": {"mean_charges_e": {"Sr": 1.23, "Cu": -1.21, "In": -1.3}, "charges_of_unlike_sites_e": {"Sr1": 1.26, "Sr2": 1.24, "Sr3": 1.2, "Sr4": 1.23, "Cu1": -1.19, "Cu2": -1.2, "Cu3": -1.24}, "mean_basin_volumes_Å3": {"Sr": 24.2, "Cu": 34.3, "In": 43.4}}, "ground_state": {"method": "r²SCAN", "program": "our DFT code", "energy_above_hull_meV_per_atom": 82, "magnetic_order": "none"}, "run_times": {"this_property": ["Our DFT code, r²SCAN single point with Bader charges (8 atoms, 384 k-points, spin-polarised): 2.3 min on 16 vCPUs (AMD EPYC)."]}}